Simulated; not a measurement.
{"formula": "GaAl7N8", "space_group": "Cm", "property": "a dopant's or impurity's charge states, levels and formation energy", "of": {"defect": "P on Ga's site"}, "series": ["Guests on Ga's site in GaAl7N8 (Cm)", "P on Ga's site in different crystals"], "results": {"r²SCAN": {"method": {"name": "r²SCAN supercell at one k-point, searched from several starting structures in PBEsol, corrected for its size, and set against HSE06's band edges, with the energies of the states that are stable or nearly so from a larger supercell of 128 atoms", "program": "VASP 6.6.1 for the supercells and the alignment of the band edges, and our DFT code for the host's permittivities, gap in HSE06 and competing phases, with our own scripts for the search, the relaxations and the size correction", "known_error": "As it's run here, against 16 measured levels of s and p elements on a site (12 in Si or Ge), this method was 0.09 eV off on average, or 7% of the gap (34% at worst), where guessing mid-gap is 31% off. That passed our mark. It gave no value for 2 more. The tests of the method as it's run here weren't blind: the calculation, and our rules for which values count, were refined after results on those cases had been seen, though nothing was fitted to them. Formation energies were checked only for 8 interstitial 3d metals in Si, and were 0.43 eV (16%) from measured ones on average, and mostly too low.", "formation_energies": "They are VASP's, all raised by 0.08 eV, which is our DFT code's difference from it on single points at a charge of +2, each with its own elements. That is because VASP's PAW files here are lighter."}, "values": {"host_band_gap_in_HSE06_eV": 5.23, "stable_charges": [2, 0, -2], "further_charges_may_be_stable": true, "transition_levels": [{"charges": "+2/0", "above_valence_band_eV": 4.03, "below_conduction_band_eV": 1.2}, {"charges": "0/-2", "above_valence_band_eV": 4.73, "below_conduction_band_eV": 0.5}], "formation_energy_with_fermi_level_at_valence_band_top_eV": {"+2": -3.45, "0": 4.62, "-1": 9.43, "-2": 14.08}, "formation_energy_with_fermi_level_in_mid_gap_eV": 1.78, "growth_for_these_energies": {"favours_the_defect": "most", "chemical_potentials_from_elements_at_0_K_eV": {"P": -0.78, "Ga": -0.27}, "in_equilibrium_with": ["N₂ gas at 1000 K and 1 bar", "solid GaP from the Materials Project", "solid GaN from the Materials Project"]}}, "bader_charges": {"method": "Bader's partition of r²SCAN's density in our DFT code, on VASP's structures and spins, in units of e. They are usually much smaller than formal charges.", "by_the_cell's_charge": {"+2": {"guest": 3.5, "atom_that_it_replaces": 1.65, "nearest_neighbours": [{"element": "N", "count": 4, "mean_charge": -2.37, "in_the_perfect_crystal": -2.29}]}, "0": {"guest": 1.94, "atom_that_it_replaces": 1.65, "nearest_neighbours": [{"element": "N", "count": 3, "mean_charge": -2.33, "in_the_perfect_crystal": -2.29}]}, "−2": {"guest": 0.44, "atom_that_it_replaces": 1.65, "nearest_neighbours": [{"element": "N", "count": 2, "mean_charge": -2.32, "in_the_perfect_crystal": -2.29}]}}}, "second_code": {"method": "Our DFT code repeated the stable states in r²SCAN as single points on VASP's structures and spins, with its own PAW files and its own energies of the elements. It then searched each for a lower electronic state, with the spin free and the atoms held. The structures, the band edges, any change in a larger supercell and any hydrogen-like estimate are taken from the first calculation, so those aren't checked.", "levels_above_valence_band": {"(+2/0)": {"VASP_eV": 4.03, "dft_eV": 4.02, "difference_as_percent_of_the_gap": -0.2}, "(0/−2)": {"VASP_eV": 4.73, "dft_eV": 4.71, "difference_as_percent_of_the_gap": -0.4}}, "formation_energy_from_the_elements_in_mid_gap": {"VASP_eV": 1.19, "dft_eV": 1.27, "difference_as_percent": 6.4}, "search_by_charge": {"+2": "It found no state more than 0.05 eV lower.", "0": "It found no state more than 0.05 eV lower.", "−2": "It found no state more than 0.05 eV lower."}}}, "HSE06": {"method": {"name": "HSE06 supercell at one k-point, with the atoms relaxed from where r²SCAN left them after a search in PBEsol, and corrected for its size, with r²SCAN's changes of energy in a larger supercell of 128 atoms", "program": "Our DFT code, after the semilocal runs in VASP 6.6.1, with our own scripts for the search, the relaxations and the size correction", "known_error": "As it's run here, against 18 measured levels of s and p elements on a site (13 in Si or Ge), this method was 0.08 eV off on average, or 9% of the gap (36% at worst), and mostly too high, where guessing mid-gap is 32% off. That passed our mark. The tests of the method as it's run here weren't blind: the calculation, and our rules for which values count, were refined after results on those cases had been seen, though nothing was fitted to them."}, "values": {"host_band_gap_eV": 5.23, "stable_charges": [2, 0, -2], "transition_levels": [{"charges": "+2/0", "above_valence_band_eV": 3.97, "below_conduction_band_eV": 1.26}, {"charges": "0/-2", "above_valence_band_eV": 4.67, "below_conduction_band_eV": 0.56}]}}, "DD-RSH-CAM": {"method": {"name": "DD-RSH-CAM supercell at one k-point, with the atoms relaxed from where r²SCAN left them after a search in PBEsol, and corrected for its size, with r²SCAN's changes of energy in a larger supercell of 128 atoms", "program": "Our DFT code, after the semilocal runs in VASP 6.6.1, with our own scripts for the search, the relaxations and the size correction", "known_error": "As it's run here, against 16 measured levels of s and p elements on a site (13 in Si or Ge), this method was 0.10 eV off on average, or 10% of the gap (42% at worst), and mostly too high, where guessing mid-gap is 31% off. That passed our mark. It gave no value for 2 more. The tests of the method as it's run here weren't blind: the calculation, and our rules for which values count, were refined after results on those cases had been seen, though nothing was fitted to them."}, "values": {"host_band_gap_eV": 5.99, "stable_charges": [2, 0, -2], "transition_levels": [{"charges": "+2/0", "above_valence_band_eV": 4.59, "below_conduction_band_eV": 1.4}, {"charges": "0/-2", "above_valence_band_eV": 5.27, "below_conduction_band_eV": 0.72}]}}}, "formation_energy_from_the_elements_in_mid_gap": {"about": "The guest comes from its element at 0 K, and any atom that it replaces returns to its own, so no compound limits their chemical potentials. The Fermi level is in the middle of HSE06's gap, and each method has its own lowest charge there. The elements have r²SCAN's structures and magnetic orders in each method, but for weak moments and moves worth under 0.05 eV, and any change that r²SCAN found in a larger supercell is added in each. Unless it's noted otherwise, the r²SCAN and rev-vdW-DF2 values are VASP's, shifted by our DFT code's difference from it on single points in r²SCAN. The HSE06 value comes from the same code and supercells as its levels, with no dispersion forces. The rev-vdW-DF2 value comes from single points in VASP on r²SCAN's structures and spins, at each charge within 0.5 eV of the lowest in r²SCAN. HSE06's and rev-vdW-DF2's formation energies haven't been checked against measurements.", "r²SCAN": {"program": "VASP, shifted towards our DFT code", "charge": 2, "energy_eV": 1.27}, "HSE06": {"program": "our DFT code", "charge": 2, "energy_eV": 1.22, "by_charge_with_fermi_level_at_valence_band_top_eV": {"+2": -4.0, "0": 3.94, "−2": 13.28}}, "rev-vdW-DF2": {"program": "VASP, shifted towards our DFT code", "charge": 2, "energy_eV": 1.27}, "agreement": {"on_the_sign": "they agree", "spread_eV": 0.05, "spread_as_percent_of_the_mean_size": 4}}, "explaining_quantities": {"about": "These are for the first supercell, and the charges that came out stable, except those whose energy is only an estimate. Each functional relaxes from the last one's structure, and stops once it's predicted to gain under 8 meV more (16 in r²SCAN, after its first step), so distances may be a few hundredths of an Å off its own minimum, or still the last one's. One k-point can split bonds that should be equal, by as much as 6% for a soft centre in a narrow gap, and so a splitting of that size doesn't show a real distortion. A guest's move off its site may be false too. Orbitals are Kohn–Sham ones at the supercell's one k-point, which misses the band edges, and count from that functional's own valence-band top with no correction for the cell's charge, so they aren't transition levels. The nearest atoms needn't all be bonded.", "host_band_edges_on_r²SCAN's_structure_with_the_mean_potentials_aligned": {"r²SCAN": {"valence_band_top_eV": 0.0, "conduction_band_bottom_eV": 4.48}, "HSE06": {"valence_band_top_eV": -0.63, "conduction_band_bottom_eV": 4.59}}, "host_static_permittivity_in_r²SCAN_principal_values": [8.0, 8.0, 9.3], "r²SCAN": {"moments_and_shares": "within VASP's atomic spheres", "nearest_atoms_of_the_replaced_atom_Å": {"N": [1.94, 1.94, 1.94, 1.95]}, "by_charge": {"+2": {"no_atom_moved_in_this_functional": true, "nearest_atoms_Å": {"N": [1.68, 1.69, 1.69, 1.69]}, "guest_off_its_site_Å": 0.0, "largest_move_of_a_host_atom_Å": 0.26, "the_cell's_moment_μB": 0, "highest_filled_orbital": {"eV": -0.27, "percent_on_the_guest": 0}, "lowest_empty_orbital": {"eV": 5.03, "percent_on_the_guest": 5}}, "0": {"nearest_atoms_Å": {"N": [1.77, 1.77, 1.77, 2.83]}, "guest_off_its_site_Å": 0.09, "largest_move_of_a_host_atom_Å": 0.78, "the_cell's_moment_μB": 0, "highest_filled_orbital": {"eV": 1.93, "percent_on_the_guest": 31}, "lowest_empty_orbital": {"eV": 5.11}}, "-2": {"nearest_atoms_Å": {"N": [1.82, 1.84], "Al": [2.48, 2.54]}, "guest_off_its_site_Å": 0.6, "largest_move_of_a_host_atom_Å": 0.76, "the_cell's_moment_μB": 0, "highest_filled_orbital": {"eV": 2.93, "percent_on_the_guest": 46}, "lowest_empty_orbital": {"eV": 5.32, "percent_on_the_guest": 9}}}}, "HSE06": {"moments_and_shares": "Hirshfeld's and Voronoi's, in our DFT code", "nearest_atoms_of_the_replaced_atom_Å": {"N": [1.93, 1.93, 1.94, 1.95]}, "by_charge": {"+2": {"nearest_atoms_Å": {"N": [1.69, 1.69, 1.69, 1.69]}, "guest_off_its_site_Å": 0.0, "largest_move_of_a_host_atom_Å": 0.26, "the_cell's_moment_μB": 0, "highest_filled_orbital": {"eV": -0.28, "percent_on_the_guest": 0}, "lowest_empty_orbital": {"eV": 5.84, "percent_on_the_guest": 3}}, "0": {"nearest_atoms_Å": {"N": [1.77, 1.77, 1.77, 2.84]}, "guest_off_its_site_Å": 0.1, "largest_move_of_a_host_atom_Å": 0.79, "the_cell's_moment_μB": 0, "highest_filled_orbital": {"eV": 2.0, "percent_on_the_guest": 32}, "lowest_empty_orbital": {"eV": 5.88, "percent_on_the_guest": 11}}, "-2": {"nearest_atoms_Å": {"N": [1.82, 1.83], "Al": [2.51, 2.56]}, "guest_off_its_site_Å": 0.58, "largest_move_of_a_host_atom_Å": 0.76, "the_cell's_moment_μB": 0, "highest_filled_orbital": {"eV": 3.04, "percent_on_the_guest": 42}, "lowest_empty_orbital": {"eV": 6.03, "percent_on_the_guest": 15}}}}, "DD-RSH-CAM": {"moments_and_shares": "Hirshfeld's and Voronoi's, in our DFT code", "nearest_atoms_of_the_replaced_atom_Å": {"N": [1.93, 1.93, 1.94, 1.95]}, "by_charge": {"+2": {"nearest_atoms_Å": {"N": [1.68, 1.68, 1.68, 1.69]}, "guest_off_its_site_Å": 0.0, "largest_move_of_a_host_atom_Å": 0.26, "the_cell's_moment_μB": 0, "highest_filled_orbital": {"eV": -0.29, "percent_on_the_guest": 0}, "lowest_empty_orbital": {"eV": 6.7, "percent_on_the_guest": 3}}, "0": {"nearest_atoms_Å": {"N": [1.76, 1.76, 1.76, 2.84]}, "guest_off_its_site_Å": 0.09, "largest_move_of_a_host_atom_Å": 0.79, "the_cell's_moment_μB": 0, "highest_filled_orbital": {"eV": 2.08, "percent_on_the_guest": 33}, "lowest_empty_orbital": {"eV": 6.78, "percent_on_the_guest": 9}}, "-2": {"nearest_atoms_Å": {"N": [1.82, 1.82], "Al": [2.51, 2.55]}, "guest_off_its_site_Å": 0.59, "largest_move_of_a_host_atom_Å": 0.76, "the_cell's_moment_μB": 0, "highest_filled_orbital": {"eV": 3.21, "percent_on_the_guest": 43}, "lowest_empty_orbital": {"eV": 6.93, "percent_on_the_guest": 11}}}}}, "structure": {"host": {"relaxed_in": "r²SCAN", "relaxed_by": "our DFT code", "cell": {"a": 10.019, "b": 6.231, "c": 7.364, "beta": 132.87}, "sites": [["Ga", "2a", 0, 0, 0], ["Al", "2a", 0.0854, 0, 0.6667], ["Al", "2a", 0.5012, 0, 0.0005], ["Al", "2a", 0.5827, 0, 0.666], ["Al", "4b", 0.2511, 0.2502, 0.5008], ["Al", "4b", 0.3348, 0.2494, 0.1681], ["N", "2a", 0.3109, 0, 0.0007], ["N", "2a", 0.3929, 0, 0.6667], ["N", "2a", 0.8052, 0, 1], ["N", "2a", 0.8928, 0, 0.6602], ["N", "4b", 0.0613, 0.2506, 0.5008], ["N", "4b", 0.1471, 0.2548, 0.1709]], "starting_structure": "an ordered model of a disordered alloy, made by putting other elements into a structure from the Materials Project or the Crystallography Open Database and relaxing it with the learned potential PET-OMat"}, "defect_in_r²SCAN": {"supercell_vectors_Å": [[-5.009, -6.231, -5.396], [5.009, -6.231, 5.396], [-5.01, -6.231, 5.398]], "the_16_nearest_atoms_from_the_guest_by_charge_Å": {"+2": [["N", 0.54, 1.38, 0.79], ["N", 0.54, -1.38, 0.79], ["N", 0.55, 0.0, -1.6], ["N", -1.69, 0.0, 0.0], ["Al", -2.47, -1.59, 0.91], ["Al", -2.47, 1.59, 0.91], ["Al", -2.48, 0.0, -1.84], ["Al", 2.54, -1.53, 0.88], ["Al", 2.54, 1.53, 0.88], ["Al", 2.55, 0.0, -1.78], ["Al", -0.01, 1.53, 2.71], ["Al", -0.01, -1.52, 2.71], ["Al", -0.01, -1.59, -2.68], ["Al", -0.01, 1.59, -2.68], ["Al", -0.01, -3.13, -0.04], ["Al", -0.01, 3.13, -0.04]], "0": [["N", 0.64, 1.43, 0.83], ["N", 0.64, -1.43, 0.83], ["N", 0.65, 0.0, -1.65], ["N", -2.83, 0.0, -0.01], ["Al", -0.07, -3.06, -0.01], ["Al", -0.07, 3.06, -0.01], ["Al", -0.07, -1.54, -2.66], ["Al", -0.07, 1.54, -2.66], ["Al", -0.07, -1.52, 2.67], ["Al", -0.07, 1.53, 2.67], ["Al", 2.58, 1.53, 0.89], ["Al", 2.58, -1.53, 0.89], ["Al", 2.59, 0.0, -1.77], ["N", 3.18, 0.0, 0.0], ["Al", -2.7, -1.56, 0.9], ["Al", -2.7, 1.56, 0.9]], "-2": [["N", 0.89, -1.05, 1.2], ["N", 0.87, 0.51, -1.53], ["Al", 0.08, -2.47, 0.21], ["Al", 0.09, -1.05, -2.31], ["N", -2.61, 0.53, 0.26], ["N", 0.89, 2.34, 1.34], ["Al", -2.49, -1.05, 1.16], ["Al", -2.51, 0.51, -1.55], ["Al", 0.15, -0.99, 2.95], ["Al", 0.14, 2.06, -2.35], ["N", 0.75, -2.64, -1.54], ["Al", 2.76, -0.99, 1.18], ["Al", 2.76, 0.53, -1.48], ["N", -1.84, -2.61, 0.3], ["N", -1.83, -1.03, -2.45], ["N", 3.36, 0.56, 0.3]]}}}, "notes": {"on all the methods": ["Charges from +2 to −2 were calculated, in a supercell of 64 atoms whose images lie 9.6 Å apart. There, at one mean-value k-point, away from Γ, VASP relaxed 74 defect structures with PBEsol, and then, with r²SCAN, the best at each charge that the defect held. A relaxation stops, often at its first step in the second functional, once it is predicted to gain under 4 meV more in the first or 8 meV in the second (16 after its first step), and that gain is counted. One that runs out of steps may have up to 50 meV left. The size correction (after Kumagai and Oba) uses a static permittivity of 8.0 to 9.3 by axis. Of the structures in PBEsol, 40 began from random distortions, at charges of +2, 0, −1 and −2. Where PBEsol left other forms near the best there, the lowest few were relaxed in r²SCAN too. Last, ten in PBEsol began from the best structure of a nearby charge. That stage found no clearly lower state that is counted.", "Only the nearest neighbours are listed, so longer bonds may be left out.", "Every value leaves out spin–orbit coupling, which in r²SCAN hardly changes the host's gap.", "The host was relaxed with its symmetry kept. On a coarser k-mesh that both codes took, VASP's gap with the supercell's PAW files differs from our DFT code's in HSE06 by −0.008 eV (−0.2%), and in DD-RSH-CAM by −0.045 eV (−0.7%). The conduction-band bottom is set by our DFT code's gap, so depths below it from VASP's cells would change by as much against VASP's own.", "DD-RSH-CAM's share of exact exchange comes from the electronic permittivity in r²SCAN, and wasn't made self-consistent. Fitted to the screening in the random-phase approximation on r²SCAN's bands, its inverse range is 1.44 Å⁻¹.", "The search can still miss a lower structure. In 91 settled defects of a random sample, twelve further random starting structures at each charge that they held lowered the least energy at some Fermi level by over 0.1 eV in 11, in r²SCAN's first supercell. The median of those falls was 0.4 eV (17% of the gap), and the largest 1.9 eV. Counting unstable charges too, 27 of 424 states fell by over 0.1 eV. This record's values include no such further random structures.", "To scale any error here, 0.1 eV is 1.9% of this crystal's gap in HSE06. The tests and other runs of ours that the methods' notes cite mostly used earlier builds of the programs."], "on r²SCAN": ["Aligned by the mean electrostatic potential, HSE06's valence-band top lies 0.63 eV below r²SCAN's, and its conduction-band bottom 0.11 eV above r²SCAN's, whose gap is 4.48 eV with the supercell's settings. Unless it is said below, a deep level stays put while those edges move, so its depth changes by that edge's shift.", "With r²SCAN, VASP also relaxed the states that are stable or nearly so in a larger supercell, of 128 atoms whose images lie 11.8 Å apart, and corrected them likewise. That changed their energies by +0.03 eV at +2, +0.06 eV at +1, +0.02 eV at +1 with the electron trapped, +0.25 eV at 0, +0.20 eV at −1 and +0.28 eV at −2. The results include those changes, while the structures and the relaxation that follows a capture are the first cell's. Any other charge takes the change of the nearest one that was repeated without a trapped carrier. Counting from the valence-band top, the first cell alone gave (+2/0) at 3.92 eV; (0/−2) at 4.72 eV. A still larger cell might move (+2/0) by up to as much again, either way.", "The level (+2/0) takes more than one electron at once, but there the charge +1 lies 0.05 eV higher with its electron self-trapped (and its self-interaction taken out), so near that a negative U isn't shown. The level (0/−2) takes more than one electron at once, but there the charge −1 lies 0.08 eV higher, so near that a negative U isn't shown.", "At a charge of +2, it has 4 N at 1.69 Å, where Ga had 4 N at 1.94 Å. At a charge of 0, it has 3 N at 1.77 Å, where Ga had 4 N at 1.94 Å (of which 1 N is now 2.83 Å away), and one N atom has moved 0.8 Å away from the defect's site. At a charge of −2, it has 2 N at 1.83 Å, where Ga had 4 N at 1.94 Å (of which 2 N are now 2.68 to 2.84 Å away), and lies 0.6 Å off the site, and one N atom has moved 0.8 Å away from the defect's site.", "These energies put the crystal 2 meV per atom above its competing phases of other formulas, which is within the functional's error, so it is taken as level with them, which narrows the chemical potentials' range or fixes them.", "The following capture's numbers are only for information, and aren't settled, since one of its two states is never stable. At a charge of +1 the defect can capture a hole from the valence-band top, which frees 4.08 eV. The atoms then move, by 2.4 amu^½ Å in mass-weighted distance, and give 2.42 eV to phonons, so the emission peaks at 1.66 eV. Of that relaxation, 0.25 eV is the correction for the cell's size, mostly for the ions' polarisation beyond it. The motion and its forces are only those within the cell. By the forces that set off that motion, the phonons' mean energy is 56 meV, and so the Huang–Rhys factor is 43. That makes the band 0.87 eV wide at half its height in the cold, and 0.97 eV at 300 K. The two states' parabolas cross 0.29 eV up, which is the classical barrier to capture without light. Any error in HSE06's gap passes into these energies. This capture is at the level (+2/+1), 4.08 eV above the valence-band top and 1.15 eV below the conduction-band bottom. That isn't among the levels above, since the state at a charge of +1 misses being stable by 0.05 eV where it comes nearest. In that state the electron traps itself. 36% of its orbital is on one P, with 52% in all on four N nearby. The P's 4 bonds to N, of 1.69 Å, lengthen by between 0.04 and 0.59 Å.", "With the Fermi level at the valence-band top, the formation energy is 0.63 eV at a charge of +1. By these runs that charge is never stable.", "N₂ is taken as no richer than at 1000 K and 1 bar, and all else is at 0 K. With the Fermi level less than 1.73 eV above the valence-band top its energy is below zero, so it would form until it had pushed the Fermi level back.", "HSE06 often makes so wide a gap too narrow, by a few tenths of an eV or, in the widest, by over 2 eV, so levels may lie further from one edge or both than is given, and one just inside the true gap may be missed. The edges' error also passes into the formation energies of charged states, and of those with a shallow or localised carrier.", "The chemical potentials rest on energies at 0 K in r²SCAN, by our DFT code, of the elements, the host and any competing phases, each relaxed within its symmetry and searched for lower magnetic states in small cells. Those phases were picked from lists of known and predicted crystals by earlier calculations and learned potentials' estimates, so one may have been missed. Unmeasured cells that seem to be only the host with a little of the guest weren't counted."], "on HSE06": ["Our DFT code then relaxed the perfect cell and six of the defect's structures in HSE06, on the same lattice. The perfect cell's atoms moved by up to 0.01 Å, which gained 0.01 eV, and the defect's structures were given the same moves beforehand. The valence-band top and the gap of 5.23 eV are HSE06's by our DFT code for the crystal's own cell, whose atoms were relaxed likewise, but on a k-mesh and with its symmetry kept. That hardly changed the gap.", "At each structure's end our DFT code searched for a lower electronic state, with the net spin free. The atoms were held in that search, so it can miss a state that is lower only once they have moved. For the states that count it found none more than 0.03 eV lower.", "With r²SCAN, VASP also relaxed the states that are stable or nearly so in a larger supercell, of 128 atoms whose images lie 11.8 Å apart, and corrected them likewise. That changed their energies by +0.03 eV at +2, +0.02 eV at +1, +0.25 eV at 0, +0.20 eV at −1 and +0.28 eV at −2. HSE06 wasn't run in that cell, and its energies at those charges are given the same changes. A still larger cell might move a level by up to as much again, either way. Any other charge takes the change of the nearest one that was repeated without a trapped carrier. Where its own electron is spread and not trapped, that state takes the change of the one without it.", "As the Fermi level rises through the gap, the defect's charge goes from +2 to 0, then −2. (+2/0) lies 3.97 eV above the valence-band top and 1.26 eV below the conduction-band bottom. It takes more than one electron at once (negative U), and there the charge +1 lies 0.74 eV higher. (0/−2) lies 4.67 eV above the valence-band top and 0.56 eV below the conduction-band bottom. It takes more than one electron at once (negative U), and there the charge −1 lies 0.18 eV higher.", "Counting from the valence-band top, the study from r²SCAN's energies, in the same gap, has (+2/0) at 4.03 eV; (0/−2) at 4.73 eV.", "At a charge of +2, it has 4 N at 1.69 Å, where Ga had 4 N at 1.93 Å. At a charge of 0, it has 3 N at 1.77 Å, where Ga had 4 N at 1.93 Å (of which 1 N is now 2.84 Å away), and one N atom has moved 0.8 Å away from the defect's site. At a charge of −2, it has 2 N at 1.82 Å, where Ga had 4 N at 1.93 Å (of which 2 N are now 2.65 to 2.83 Å away), and lies 0.6 Å off the site, and one N atom has moved 0.8 Å away from the defect's site.", "The defect's own relaxation in HSE06 gained 0.01 eV at +2, 0.01 eV at +1, 0.01 eV at 0, 0.02 eV at −1 and 0.02 eV at −2.", "The following capture's numbers are only for information, and aren't settled, since one of its two states isn't counted as stable. At a charge of −2 the defect can capture a hole from the valence-band top, which frees 4.49 eV. The atoms then move, by 1.5 amu^½ Å in mass-weighted distance, and give 0.84 eV to phonons, so the emission peaks at 3.65 eV. Of that relaxation, 0.22 eV is the correction for the cell's size, mostly for the ions' polarisation beyond it. The motion and its forces are only those within the cell. By the forces that set off that motion, the phonons' mean energy is 73 meV, and so the Huang–Rhys factor is 12. That makes the band 0.58 eV wide at half its height in the cold, and 0.62 eV at 300 K. The two states' parabolas cross 4.0 eV up, which is the classical barrier to capture without light. Any error in HSE06's gap passes into these energies. This capture is at the level (−1/−2), 4.49 eV above the valence-band top and 0.74 eV below the conduction-band bottom. That isn't among the levels above, since the state at a charge of −1 misses being stable by 0.18 eV where it comes nearest. In that state, with one unpaired electron and 42% of the atoms' spin on one P, it has 2 N at 1.76 Å, where Ga had 4 N at 1.93 Å (of which 2 N are now 2.48 to 2.69 Å away), and lies 0.5 Å off the site, and one N atom has moved 0.7 Å away from the defect's site.", "HSE06 often makes so wide a gap too narrow, by a few tenths of an eV or, in the widest, by over 2 eV, so levels may lie further from one edge or both than is given, and one just inside the true gap may be missed."], "on DD-RSH-CAM": ["Our DFT code then relaxed the perfect cell and six of the defect's structures in DD-RSH-CAM, on the same lattice. The perfect cell's atoms moved by up to 0.01 Å, which gained 0.00 eV, and the defect's structures were given the same moves beforehand. The valence-band top and the gap of 5.99 eV are DD-RSH-CAM's by our DFT code for the crystal's own cell, whose atoms were relaxed likewise, but on a k-mesh and with its symmetry kept. That hardly changed the gap. DD-RSH-CAM's share of exact exchange falls from 100% at short range to 23% at long range, which is the inverse of the crystal's electronic permittivity, and is half way between at 0.3 Å.", "At each structure's end our DFT code searched for a lower electronic state, with the net spin free. The atoms were held in that search, so it can miss a state that is lower only once they have moved. For the states that count it found none more than 0.03 eV lower.", "With r²SCAN, VASP also relaxed the states that are stable or nearly so in a larger supercell, of 128 atoms whose images lie 11.8 Å apart, and corrected them likewise. That changed their energies by +0.03 eV at +2, +0.02 eV at +1, +0.25 eV at 0, +0.20 eV at −1 and +0.28 eV at −2. DD-RSH-CAM wasn't run in that cell, and its energies at those charges are given the same changes. A still larger cell might move a level by up to as much again, either way. Any other charge takes the change of the nearest one that was repeated without a trapped carrier. Where its own electron is spread and not trapped, that state takes the change of the one without it.", "As the Fermi level rises through the gap, the defect's charge goes from +2 to 0, then −2. (+2/0) lies 4.59 eV above the valence-band top and 1.40 eV below the conduction-band bottom. It takes more than one electron at once (negative U), and there the charge +1 lies 0.76 eV higher. (0/−2) lies 5.27 eV above the valence-band top and 0.72 eV below the conduction-band bottom. It takes more than one electron at once (negative U), and there the charge −1 lies 0.19 eV higher.", "Counting from the valence-band top, the study from r²SCAN's energies, in HSE06's gap of 5.2 eV, has (+2/0) at 4.03 eV; (0/−2) at 4.73 eV. That puts (+2/0) 1.20 eV and (0/−2) 0.50 eV below HSE06's conduction-band bottom.", "At a charge of +2, it has 4 N at 1.68 Å, where Ga had 4 N at 1.94 Å. At a charge of 0, it has 3 N at 1.76 Å, where Ga had 4 N at 1.94 Å (of which 1 N is now 2.84 Å away), and one N atom has moved 0.8 Å away from the defect's site. At a charge of −2, it has 2 N at 1.82 Å, where Ga had 4 N at 1.94 Å (of which 2 N are now 2.67 to 2.85 Å away), and lies 0.6 Å off the site, and one N atom has moved 0.8 Å away from the defect's site.", "The defect's own relaxation in DD-RSH-CAM gained 0.01 eV at +2, 0.02 eV at +1, 0.01 eV at 0, 0.03 eV at −1 and 0.02 eV at −2.", "The following capture's numbers are only for information, and aren't settled, since one of its two states isn't counted as stable. At a charge of −2 the defect can capture a hole from the valence-band top, which frees 5.08 eV. The atoms then move, by 1.5 amu^½ Å in mass-weighted distance, and give 0.87 eV to phonons, so the emission peaks at 4.21 eV. Of that relaxation, 0.22 eV is the correction for the cell's size, mostly for the ions' polarisation beyond it. The motion and its forces are only those within the cell. By the forces that set off that motion, the phonons' mean energy is 74 meV, and so the Huang–Rhys factor is 12. That makes the band 0.60 eV wide at half its height in the cold, and 0.63 eV at 300 K. The two states' parabolas cross 5.1 eV up, which is the classical barrier to capture without light. Any error in DD-RSH-CAM's gap passes into these energies. This capture is at the level (−1/−2), 5.08 eV above the valence-band top and 0.91 eV below the conduction-band bottom. That isn't among the levels above, since the state at a charge of −1 misses being stable by 0.19 eV where it comes nearest. In that state, with one unpaired electron and 42% of the atoms' spin on one P, it has 2 N at 1.76 Å, where Ga had 4 N at 1.94 Å (of which 2 N are now 2.50 to 2.71 Å away), and lies 0.5 Å off the site, and one N atom has moved 0.7 Å away from the defect's site."]}, "run_times": ["HSE06 single point, with a search for lower states, in our DFT code, 2 runs (64 atoms): 99 to 176 s each on 8 vCPUs (AMD EPYC, Intel Xeon).", "HSE06 relaxation, with a search for lower states, in our DFT code, 7 runs (64 atoms): 53 to 358 s each on 8 vCPUs (AMD EPYC, Intel Xeon).", "HSE06 band edges of the host in our DFT code (16 atoms): 16 s on 16 vCPUs (AMD EPYC).", "HSE06 relaxation of the host's own cell in our DFT code (16 atoms): 155 s on 8 vCPUs (Intel Xeon).", "HSE06 band edges of the host in our DFT code (16 atoms): 84 s on 8 vCPUs (Intel Xeon).", "DD-RSH-CAM single point, with a search for lower states, in our DFT code, 2 runs (64 atoms): 124 to 158 s each on 8 vCPUs (AMD EPYC).", "DD-RSH-CAM relaxation, with a search for lower states, in our DFT code, 7 runs (64 atoms): 70 to 381 s each on 8 vCPUs (AMD EPYC).", "DD-RSH-CAM band edges of the host in our DFT code (16 atoms): 28 s on 16 vCPUs (AMD EPYC).", "DD-RSH-CAM relaxation of the host's own cell in our DFT code (16 atoms): 94 s on 8 vCPUs (AMD EPYC).", "DD-RSH-CAM band edges of the host in our DFT code (16 atoms): 79 s on 8 vCPUs (AMD EPYC).", "HSE06 single point of a reference in our DFT code, 2 runs (4 atoms): 38 to 54 s each on 8 vCPUs (AMD EPYC, Intel Xeon).", "r²SCAN single point, with a search for lower states, in our DFT code, 4 runs (64 atoms): 20 to 67 s each on 8 vCPUs (AMD EPYC, Intel Xeon).", "r²SCAN single point of a reference in our DFT code, 2 runs (4 atoms): 4 s each on 8 vCPUs (AMD EPYC)."]}